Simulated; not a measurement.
{"material": "amorphous SiO₂/largely crystalline HfO₂ with an oxide layer of 50% B and 50% La", "family": "dipole layers between amorphous silica and largely crystalline hafnia", "design": {"dopant": "B", "codopant": "La", "share": 50}, "added_cations_1e14_per_cm2": {"B": 3.63, "La": 3.63}, "method": "Learned potentials made this structure. NEP89 quenched the two films, and PET-MAD relaxed them, and then, with every mass set to 25 u, melted the middle of the stack at 5000 K, held it at 3200 K for 4.5 ps, cooled it to 1400 K in 9 ps and then to 100 K, and relaxed it. r²SCAN at 500 eV (PAW, Γ point, dipole correction) then relaxed it for up to 12 steps, towards 0.12 eV/Å. Atoms tagged 0 stayed where the potentials put them, and those tagged 2 moved as one body. The undoped stacks' and crystalline oxides' values were calculated beforehand in the DFT code, with the same PAW files. A threshold shift is the vacuum step of a blank, which is the same stack with a layer of HfO₂, less this stack's.", "check_against_measurements": "This method missed its check: for six elements, differences between mean shifts were 0.32 V off, where 0.25 was allowed and predicting no change gives 0.44. That supports a large change's direction, and not its size. The other quantities are unchecked.", "limits": "There is no silicon channel, gate metal or fixed charge, and the layer was put at the interface by hand. The potentials have no explicit long-range electrostatics. PET-MAD's energies favour large dipoles more than r²SCAN's do, so it probably exaggerates differences between layers. The slab's free faces can set its gap. The melt's height is fixed by an assumed volume for each oxide, which the added thickness mostly repeats.", "note": "This is one small glass. Its step scatters from glass to glass by 0.6 to 1.2 V, depending on the layer, so only the mean of many is a prediction. A state's shares are as the DFT code divides it among the atoms, and another division would give other shares.", "zero_of_the_shifts": "The blank only adds HfO₂ to HfO₂, which should shift nothing, yet its vacuum step lies 0.26 ± 0.05 V from that of the stack with no layer, for an unknown cause. So the zero of these shifts is unsure by about that much, and those from the blank were mostly more negative than the measured ones.", "threshold_shift_of_all_cells_V": {"mean": -0.439, "standard_error": 0.071, "cells": 127, "mean_from_the_stack_with_no_layer": -0.179}, "r2SCAN": {"vacuum_step_hafnia_less_silica_eV": -0.86, "slab_gap_eV": 4.116, "highest_filled_state_shares": {"O": 0.95, "Si": 0.0, "Hf": 0.05, "La": 0.0, "B": 0.0}, "lowest_empty_state_shares": {"O": 0.21, "Si": 0.0, "Hf": 0.14, "La": 0.65, "B": 0.0}, "threshold_shift_V": -0.665, "largest_force_left_eV_per_angstrom": 0.582, "dopants": {"B": {"effective_coordination_number": 2.96, "oxygen_bond_angstrom": 1.367, "share_of_its_oxygens_on_Si": 0.08, "share_of_its_oxygens_on_Hf": 0.75}, "La": {"effective_coordination_number": 5.38, "oxygen_bond_angstrom": 2.44, "share_of_its_oxygens_on_Si": 0.2, "share_of_its_oxygens_on_Hf": 0.75}}, "Si_O_Si_bridges": 44, "oxygens_on_one_Si": 8, "O_O_bonds": 0}, "structure_from_the_learned_potentials": {"cell_angstrom": [10.5, 10.5, 29.0], "elements": "O Si Si O O O Si O O O O Si O Si Si O Si Si O O O Si Si O O O O O O O O O Si O O O Si Si O O O Si O O O O Si O Si O Si O O O O Si O O Si Si O O Si Si O O Si O Si O O O Hf O O Hf O O Hf O O O Hf Hf Hf O O Hf O O Hf O O Hf O O O Hf O O O O O O Hf Hf O O O O O O O O O O O Hf Hf O O O O O O Hf Hf O O Hf O O Hf Hf Hf O O O O Hf O Hf Hf Hf O O La O La O O La B B La O O O O O B O O B", "tags": "11011110011110101111101110110111100101000000001100000110011111001001000012212211222112212211122211111112211121121222122111212212221122222111122111111111111111111111", "positions_angstrom": [[1.634, 2.594, 9.575], [1.617, 7.9, 9.457], [0.545, 3.571, 8.886], [0.727, 2.914, 12.002], [10.425, 4.584, 9.966], [8.617, 3.296, 12.022], [4.797, 2.107, 11.621], [4.433, 6.752, 5.3], [5.133, 9.379, 5.796], [9.388, 9.676, 10.792], [4.888, 5.53, 9.554], [9.946, 6.011, 10.566], [6.841, 8.094, 14.465], [8.955, 9.348, 6.936], [2.884, 8.093, 12.232], [5.259, 4.156, 5.355], [0.798, 7.986, 14.253], [9.515, 9.848, 12.416], [2.367, 1.323, 14.14], [5.124, 1.421, 10.221], [8.08, 4.994, 14.915], [8.358, 6.497, 8.19], [3.027, 0.493, 12.958], [6.039, 2.993, 12.247], [3.471, 3.071, 11.458], [4.256, 7.725, 7.737], [8.525, 6.408, 9.829], [9.836, 5.831, 12.142], [6.817, 6.023, 8.113], [4.552, 1.025, 12.777], [0.194, 9.074, 13.17], [4.217, 7.265, 12.033], [5.919, 0.15, 9.528], [9.848, 2.943, 7.912], [9.446, 10.3, 8.15], [2.248, 8.609, 10.785], [4.066, 5.213, 5.734], [2.024, 2.386, 11.128], [5.896, 3.523, 7.766], [5.955, 1.586, 5.84], [10.474, 4.151, 5.623], [6.244, 3.152, 6.22], [1.408, 8.662, 7.973], [2.59, 8.597, 5.732], [10.284, 9.016, 6.011], [8.441, 7.936, 7.51], [7.206, 3.971, 11.559], [9.735, 1.64, 10.23], [6.064, 0.06, 6.454], [7.864, 3.404, 6.033], [1.165, 8.214, 6.44], [2.559, 4.74, 5.286], [1.379, 4.453, 7.789], [7.469, 0.667, 9.576], [2.214, 0.834, 11.56], [1.242, 4.994, 6.237], [0.971, 6.608, 6.269], [2.502, 6.559, 9.276], [9.78, 2.198, 11.758], [9.015, 0.289, 9.633], [5.828, 9.273, 10.326], [7.034, 4.033, 9.979], [9.262, 3.897, 6.698], [3.867, 6.323, 8.526], [3.14, 9.422, 13.139], [5.434, 0.229, 7.954], [4.122, 8.143, 6.139], [0.244, 7.286, 9.997], [6.134, 4.733, 8.827], [9.126, 5.378, 7.34], [7.634, 10.082, 6.297], [3.843, 5.244, 7.333], [9.95, 9.335, 16.973], [5.399, 7.79, 21.897], [5.398, 0.013, 21.704], [1.233, 2.412, 15.264], [8.899, 7.789, 21.896], [7.151, 5.303, 23.659], [9.982, 5.006, 13.993], [6.928, 5.258, 12.444], [8.901, 0.013, 21.704], [0.148, 2.863, 23.709], [8.899, 4.01, 23.286], [5.015, 0.507, 18.715], [8.826, 1.87, 16.106], [3.648, 5.304, 23.659], [8.897, 2.539, 21.896], [9.094, 6.85, 19.128], [3.648, 8.112, 23.711], [7.148, 2.862, 23.714], [8.596, 0.204, 19.581], [3.727, 6.587, 20.06], [1.405, 4.446, 14.499], [8.9, 9.26, 23.287], [0.149, 8.112, 23.71], [0.15, 0.054, 23.661], [1.316, 8.646, 15.666], [1.953, 5.79, 19.345], [5.411, 4.651, 17.537], [2.386, 6.692, 17.602], [9.08, 7.452, 17.21], [7.128, 1.608, 20.013], [6.409, 9.618, 19.174], [0.148, 5.304, 23.659], [1.9, 4.01, 23.285], [6.414, 4.003, 14.342], [1.266, 9.494, 18.115], [8.709, 9.426, 15.3], [7.149, 0.052, 23.661], [4.932, 7.645, 17.56], [2.239, 3.403, 16.736], [8.901, 5.263, 21.701], [3.69, 1.239, 20.049], [1.9, 0.012, 21.704], [5.4, 5.264, 21.703], [5.4, 2.539, 21.898], [7.052, 6.852, 19.924], [5.4, 4.01, 23.286], [7.148, 6.675, 22.185], [3.602, 9.25, 19.299], [10.432, 5.131, 18.401], [2.61, 3.95, 19.002], [1.9, 2.538, 21.896], [0.344, 6.829, 20.111], [3.649, 2.863, 23.712], [3.649, 1.423, 22.187], [5.288, 7.919, 19.489], [7.15, 8.111, 23.713], [1.898, 5.263, 21.702], [1.899, 9.259, 23.286], [4.858, 3.31, 15.668], [4.09, 10.363, 17.077], [0.148, 6.674, 22.185], [5.4, 9.26, 23.287], [0.148, 1.424, 22.186], [1.898, 7.79, 21.894], [3.649, 0.054, 23.662], [8.658, 0.387, 17.572], [9.317, 8.921, 19.126], [1.872, 0.287, 19.578], [8.125, 5.026, 18.415], [7.148, 1.424, 22.187], [3.648, 6.675, 22.185], [2.992, 8.722, 17.331], [10.49, 0.952, 20.041], [9.613, 0.935, 12.742], [3.263, 5.314, 15.719], [1.948, 7.255, 13.314], [6.295, 3.943, 19.614], [0.131, 0.868, 15.991], [1.86, 1.762, 18.294], [6.913, 6.669, 16.317], [7.882, 8.944, 14.347], [2.235, 3.024, 18.074], [6.349, 7.64, 11.934], [7.232, 2.336, 15.078], [10.251, 6.835, 14.677], [5.483, 2.338, 17.862], [9.29, 3.175, 17.496], [8.094, 9.285, 12.974], [9.336, 4.396, 18.074], [5.382, 5.669, 14.836], [9.887, 3.003, 14.71], [5.239, 3.391, 16.978]]}, "structure_after_r2SCAN": {"cell_angstrom": [10.5, 10.5, 29.0], "elements": "O Si Si O O O Si O O O O Si O Si Si O Si Si O O O Si Si O O O O O O O O O Si O O O Si Si O O O Si O O O O Si O Si O Si O O O O Si O O Si Si O O Si Si O O Si O Si O O O Hf O O Hf O O Hf O O O Hf Hf Hf O O Hf O O Hf O O Hf O O O Hf O O O O O O Hf Hf O O O O O O O O O O O Hf Hf O O O O O O Hf Hf O O Hf O O Hf Hf Hf O O O O Hf O Hf Hf Hf O O La O La O O La B B La O O O O O B O O B", "tags": "11011110011110101111101110110111100101000000001100000110011111001001000012212211222112212211122211111112211121121222122111212212221122222111122111111111111111111111", "positions_angstrom": [[1.598, 2.566, 9.568], [1.603, 7.925, 9.441], [0.545, 3.571, 8.886], [0.642, 2.974, 11.977], [10.438, 4.608, 9.964], [8.548, 3.361, 12.005], [4.679, 2.112, 11.649], [4.433, 6.752, 5.3], [5.133, 9.379, 5.796], [9.352, 9.74, 10.722], [4.89, 5.528, 9.552], [9.929, 6.026, 10.564], [6.458, 8.393, 14.248], [8.955, 9.348, 6.936], [2.791, 8.227, 12.123], [5.259, 4.156, 5.355], [0.717, 8.098, 14.091], [9.356, 9.942, 12.334], [2.049, 1.333, 14.241], [5.023, 1.324, 10.304], [7.774, 5.236, 14.843], [8.358, 6.497, 8.19], [2.847, 0.588, 13.072], [5.938, 3.027, 12.152], [3.392, 3.112, 11.417], [4.256, 7.725, 7.737], [8.524, 6.424, 9.814], [9.723, 5.902, 12.136], [6.817, 6.023, 8.113], [4.355, 1.203, 12.933], [0.01, 9.157, 13.095], [4.078, 7.357, 11.866], [5.887, 0.158, 9.526], [9.848, 2.943, 7.912], [9.446, 10.3, 8.15], [2.184, 8.776, 10.689], [4.066, 5.213, 5.734], [1.941, 2.424, 11.138], [5.896, 3.523, 7.766], [5.955, 1.586, 5.84], [10.474, 4.151, 5.623], [6.244, 3.152, 6.22], [1.408, 8.662, 7.973], [2.59, 8.597, 5.732], [10.284, 9.016, 6.011], [8.441, 7.936, 7.51], [7.136, 3.958, 11.504], [9.668, 1.715, 10.195], [6.064, 0.06, 6.454], [7.864, 3.404, 6.033], [1.165, 8.214, 6.44], [2.559, 4.74, 5.286], [1.379, 4.453, 7.789], [7.42, 0.731, 9.55], [2.1, 0.897, 11.63], [1.242, 4.994, 6.237], [0.971, 6.608, 6.269], [2.514, 6.592, 9.29], [9.704, 2.268, 11.723], [8.972, 0.356, 9.592], [5.841, 9.254, 10.258], [7.062, 4.008, 9.924], [9.262, 3.897, 6.698], [3.867, 6.323, 8.526], [3.054, 9.506, 13.097], [5.434, 0.229, 7.954], [4.122, 8.143, 6.139], [0.255, 7.288, 10.018], [6.134, 4.733, 8.827], [9.126, 5.378, 7.34], [7.634, 10.082, 6.297], [3.843, 5.244, 7.333], [9.282, 9.719, 16.896], [4.659, 8.297, 21.587], [4.658, 0.521, 21.394], [0.98, 2.502, 15.407], [8.158, 8.297, 21.586], [6.41, 5.811, 23.349], [9.754, 5.17, 14.019], [6.808, 5.287, 12.309], [8.161, 0.52, 21.394], [-0.592, 3.37, 23.399], [8.158, 4.518, 22.976], [4.373, 0.956, 18.612], [8.388, 2.193, 15.949], [2.908, 5.812, 23.349], [8.157, 3.046, 21.586], [8.399, 7.208, 18.918], [2.908, 8.62, 23.401], [6.408, 3.369, 23.404], [7.78, 0.566, 19.323], [3.021, 7.042, 19.776], [1.159, 4.518, 14.363], [8.16, 9.767, 22.977], [-0.591, 8.619, 23.4], [-0.591, 0.562, 23.351], [1.48, 8.819, 15.312], [1.247, 6.197, 19.062], [4.72, 5.075, 17.22], [1.79, 7.022, 17.364], [8.453, 7.788, 17.008], [6.355, 2.041, 19.721], [5.82, 10.034, 18.995], [-0.592, 5.812, 23.349], [1.159, 4.517, 22.975], [6.124, 4.279, 14.179], [0.678, 9.822, 17.876], [8.321, 9.696, 15.091], [6.408, 0.56, 23.351], [4.34, 8.061, 17.309], [2.088, 3.835, 16.579], [8.16, 5.771, 21.391], [2.894, 1.753, 19.739], [1.159, 0.52, 21.394], [4.659, 5.771, 21.393], [4.659, 3.046, 21.588], [6.35, 7.255, 19.657], [4.659, 4.518, 22.976], [6.408, 7.182, 21.875], [3.053, 9.709, 19.146], [9.737, 5.49, 18.198], [1.851, 4.302, 18.887], [1.159, 3.046, 21.586], [-0.339, 7.292, 19.814], [2.909, 3.37, 23.402], [2.908, 1.931, 21.877], [4.605, 8.358, 19.264], [6.409, 8.619, 23.403], [1.158, 5.771, 21.392], [1.159, 9.767, 22.976], [4.508, 3.605, 15.363], [3.467, 10.832, 16.95], [-0.592, 7.181, 21.874], [4.66, 9.768, 22.977], [-0.593, 1.931, 21.876], [1.158, 8.298, 21.584], [2.908, 0.561, 23.352], [7.95, 0.712, 17.324], [8.617, 9.31, 18.913], [1.139, 0.758, 19.236], [7.428, 5.399, 18.177], [6.408, 1.932, 21.877], [2.908, 7.182, 21.875], [2.471, 9.1, 17.077], [9.786, 1.388, 19.701], [9.466, 1.014, 12.701], [2.826, 5.736, 15.402], [1.79, 7.329, 13.096], [5.512, 4.441, 19.342], [-0.384, 1.01, 15.93], [1.168, 2.224, 17.78], [6.314, 6.991, 16.141], [7.537, 9.183, 14.141], [1.726, 3.474, 17.845], [6.225, 7.654, 11.882], [6.892, 2.55, 14.798], [10.243, 6.972, 14.699], [4.767, 2.788, 17.674], [8.597, 3.482, 17.415], [7.896, 9.388, 12.784], [8.644, 4.738, 17.895], [5.06, 5.979, 14.529], [9.675, 3.221, 14.78], [4.631, 3.768, 16.703]]}, "run_times": ["melt and quench of 2 cells with the learned potential PET-MAD, 64 runs (164 atoms): 2,577 to 6,967 s each on 4 vCPUs (AMD EPYC, Intel Xeon).", "r²SCAN relaxation, 128 runs (164 atoms): 108 to 1,309 s each on 16 vCPUs (AMD EPYC, Intel Xeon).", "HSE06 single point, 4 runs (164 atoms): 462 to 639 s each on 16 vCPUs (AMD EPYC)."]}